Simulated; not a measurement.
{"formula": "NiPt6Au", "space_group": "P4/mmm", "property": "altermagnetism and spin splitting", "method": {"name": "r²SCAN", "program": "dft", "known_error": "Its classing of a given order agreed with a second analysis for all 137 antiferromagnets in our tests, so it is as sure as the calculated order and structure."}, "notes": ["In the calculated order, spins are opposed in all of the Ni–Ni pairs at 3.92 Å and in none at 5.54 Å. The real crystal's pattern can be another.", "The values leave out spin–orbit coupling.", "The remaining notes are on the crystal's structure and ground state.", "r²SCAN can give a metal moments that are too large, or that the real one lacks, and can choose the wrong order."], "structure": {"cell": {"a": 3.92, "c": 7.838}, "sites": [["Ni", "1a", 0, 0, 0], ["Pt", "1c", 0.5, 0.5, 0], ["Pt", "1d", 0.5, 0.5, 0.5], ["Pt", "4i", 0, 0.5, 0.2372], ["Au", "1b", 0, 0, 0.5]], "relaxed_in": "r²SCAN", "starting_structure": "a calculated one from the Alexandria database"}, "values": {"is_altermagnet": false, "largest_spin_moment_within_a_sphere_μB": 1.11}, "ground_state": {"method": "r²SCAN", "program": "dft", "energy_above_hull_meV_per_atom": 35, "magnetic_order": "antiferromagnetic"}, "notes_on_the_results": {"notes": ["It isn't an altermagnet, since a translation takes one spin's atoms to the other's, which makes the two spins' bands the same at every k-point. None of the orders that were searched is one."]}}